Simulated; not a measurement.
{"formula": "Ti2CS", "space_group": "P6_3/mmc", "property": "relaxed structure and ground state", "method": {"name": "r²SCAN", "program": "VASP 6.6.1", "in_general": "The crystal is relaxed with density functional theory in VASP, a plane-wave PAW code, using r²SCAN, a meta-GGA functional, with spin. DFT starts from a learned potential's guess (PET-MAD or PET-OMat) where that lies near the starting structure, and from the starting structure too where the guess goes far. A few collinear magnetic orders are tried wherever a moment survives, and the relaxation keeps the starting symmetry unless such an order lowers it. All this is at 0 K, for perfectly ordered crystals, without zero-point energy, spin–orbit coupling, a Hubbard U or long-range dispersion forces. VASP gives the energies, forces and stresses, and our own optimiser moves the atoms and the cell, with the stress corrected for the finite cutoff."}, "structure": {"cell": {"a": 3.204, "c": 11.216}, "sites": [["Ti", "4f", "1/3", "2/3", 0.599], ["C", "2a", 0, 0, 0], ["S", "2c", "1/3", "2/3", 0.25]], "relaxed_in": "r²SCAN", "starting_structure": "a measured one from the Crystallography Open Database", "before_relaxation": {"space_group": "P6_3/mmc", "cell": {"a": 3.21, "c": 11.2}, "sites": [["Ti", "4f", "1/3", "2/3", 0.599], ["C", "2a", 0, 0, 0], ["S", "2c", "1/3", "2/3", 0.25]]}}, "values": {"volume_Å3_per_atom": 12.46, "density_g_per_cm3": 4.66, "formation_energy_eV_per_atom": -1.428, "cohesive_energy_eV_per_atom": 6.4, "band_gap_eV": 0.0, "magnetic_order": "none"}, "measured": ["Measured at an unlisted temperature: a = 3.210 Å and c = 11.200 Å (Wyckoff, Crystal Structures, volume 1, 1963; COD 9008971). The relaxed volume is 0.2% smaller. In the measured cell, the relaxed fractional coordinates put every atom within 0.01 Å of its measured place."], "notes_on_the_results": {"notes": ["Relaxed Ti₂CS: space group P6_3/mmc, 8 atoms in the primitive cell, 12.46 Å³ per atom, 4.66 g/cm³", "Neighbours: Ti has 3 C at 2.16 Å, 3 S at 2.51 Å and 10 Ti (3 at 2.89, 6 at 3.20 and 1 at 3.39 Å) [TiC₃S₃ octahedron, angles 79 to 96°]. C has 6 Ti at 2.16 Å. S has 6 Ti at 2.51 Å.", "Formation energy: −1.428 eV per atom, from ω-Ti (space group P6/mmm, lower in r²SCAN than its usual form), graphite (space group P6_3/mmc) and orthorhombic S₈ (space group Fddd).", "Magnetism: no moments. No lower state came from starting with parallel spins.", "Band gap (r²SCAN): none, so it is a metal. Its electrons could fill whole bands, but these overlap the next by at least 0.97 eV. The density of states at the Fermi level, averaged over about 0.1 eV, is 0.24 per eV per atom."]}, "run_times": {"this_calculation": ["VASP, r²SCAN single point, 4 runs (8 atoms): from 83 s (300 k-points, light settings) to 3.2 min (576 k-points) on 4 vCPUs (AMD EPYC), summing to 8.9 min.", "The learned potential PET-OMat, finite-difference Hessian to precondition DFT's relaxation (8 atoms): 9 s on 4 vCPUs (AMD EPYC).", "VASP, r²SCAN relaxation (8 atoms, 300 k-points, 3 steps): 4.4 min on 4 vCPUs (AMD EPYC).", "VASP, r²SCAN single point with band energies (8 atoms, 576 k-points, bands at 108 k-points): 5.0 min on 4 vCPUs (Intel Xeon).", "Together these used 74 vCPU-minutes."]}}